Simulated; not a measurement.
{"formula": "SrCu4Sb2", "space_group": "P4_2/mnm", "property": "band gap", "method": {"name": "HSE06, without phonons or spin–orbit coupling, but for the values that name the coupling", "program": "dft", "known_error": "In our tests HSE06 closed several narrow gaps, of up to 0.3 eV, and an optical one of 0.75 eV. A zero can also be false where the real crystal has a lower symmetry."}, "structure": {"cell": {"a": 8.098, "c": 4.075}, "sites": [["Sr", "2a", 0, 0, 0], ["Cu", "8i", 0.1367, 0.5768, 0], ["Sb", "4f", 0.2772, 0.2772, 0]], "relaxed_in": "r²SCAN", "starting_structure": "a guess, made by putting other elements into a known structure and scaling its cell"}, "values": {"band_gap_eV": 0.0, "band_gap_with_spin_orbit_eV": 0.0}, "ground_state": {"method": "r²SCAN", "program": "dft", "energy_above_hull_meV_per_atom": 116, "band_gap_eV": 0.0, "band_gap_with_spin_orbit_eV": 0.0, "magnetic_order": "none"}, "notes_on_the_results": {"notes": ["When HSE06 is made self-consistent with spin–orbit coupling, there is still no gap.", "The remaining notes are on the crystal's structure and ground state.", "Another structure of this formula, one built by analogy with a form of SrAg₄Sb₂, in space group R-3m, lies 52 meV per atom below the crystal."]}, "run_times": {"this_property": ["HSE06 single point with band energies (14 atoms, 64 k-points, bands at 5 k-points): 65 s on 16 vCPUs (Intel Xeon).", "r²SCAN+SOC single point with band energies (14 atoms, 108 k-points, with a search for the band edges over many further k-points): 36 s on 16 vCPUs (Intel Xeon).", "HSE06+SOC single point with band energies (14 atoms, 64 k-points, bands at 4 k-points): 7.1 min on 32 vCPUs (Intel Xeon).", "Together these used 4.2 vCPU-hours."]}}